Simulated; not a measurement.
{"material": "amorphous In₅₆Sn₄₄ oxide", "family": "amorphous oxide semiconductors", "design": {"base": "In", "second": "Sn", "second_percent": 44, "third": null, "third_percent": 0, "fourth": null, "fourth_percent": 0}, "nominal_atomic_percent": {"In": 20.59, "O": 63.24, "Sn": 16.18}, "method": "The learned potential PET-MAD-S 1.6 cooled 6 melts of about 99 atoms (starting temperature 3400 to 4100 K) at 74 to 260 K/ps, with its pressure corrected to DFT's, to 45% of their starting temperature, and then to 300 K in a few ps. r²SCAN+rVV10 then relaxed each glass's atoms and volume at 0 K. Springs kept the hot anions from pairing. So fast a quench leaves more disorder than a real glass has, and the composition may really crystallise or unmix. VASP then calculated the cells in r²SCAN+rVV10 at one k-point, without spin. A cell counts as relaxed if no force is over 0.15 eV/Å. A learned potential proposes how the ions follow a strain or a field, and directions in which it slides are pinned. That can leave one cell's modulus a fifth too high. The moduli are Voigt's averages, an upper bound. Neighbours are counted within 1.32 times the cation's usual distance to its three nearest anions, and their means are over the cations. The mean bond length averages each kind of bond's median. The formation energy is from the elements' crystals and molecules, whose runs had their own cutoff and k-meshes, with no correction. The electrons' responses are plain r²SCAN's. ε∞ is from our DFT code, by perturbation theory on a 3×3×3 mesh, with the cells as VASP had relaxed them. The ions' part of κ is VASP's, with Born charges from a finite field at one k-point. The spectrum is VASP's, of independent electrons on a 3×3×3 mesh, with the empty bands raised by HSE06's shift. Tauc's line is fitted where α is 30,000 to 200,000 per cm, and no gap is given where it ends well below the cells' lowest transitions. The index is at 633 nm, from our DFT code's ε∞, with that spectrum's dispersion.", "check_against_measurements": {"summary": "Against measurements on dense films and bulk glasses of oxides and oxynitrides, this method's mean error, and its root-mean-square error in a change, were: density 1% low and 5% (45 cases); Young's modulus 18% low and 21% (29 cases); index 1% high and 3% (34 cases); dielectric constant κ 3% low and 37% (76 cases); Tauc gap 13% low and 23% (31 cases, and 1 with no value). Over amorphous materials of all sorts, they were 1% high and 2% for 50 bond lengths, and 1% high and 13% for 53 coordination numbers. No formation energy or thermal conductivity was compared. Those cases had ε∞ from VASP's finite field at one k-point, so the index and κ with our DFT code's ε∞ haven't been compared with measurements.", "properties": {"density": {"bar": "met", "least_change_taken_as_resolved": "12%"}, "Young's modulus": {"bar": "missed, with an error in a change of 21% (23% among films), against a bar of 11% and 64% for predicting no change", "least_change_taken_as_resolved": "26%"}, "refractive index": {"bar": "missed, with an error in a change of 4.1% among films, against a bar of 3.5% and 19% for predicting no change", "least_change_taken_as_resolved": "7%"}, "dielectric constant κ": {"bar": "missed, with an error in a change of 37% (45% among films), against a bar of 15% and 90% for predicting no change", "least_change_taken_as_resolved": "57%"}, "mean bond length": {"bar": "missed, with an error in a change of 2.7% among films, against a bar of 2% and 22% for predicting no change", "least_change_taken_as_resolved": "4%"}, "mean coordination number": {"bar": "missed, with an error in a change of 13% (15% among films), against a bar of 10% and 69% for predicting no change", "least_change_taken_as_resolved": "17%"}}}, "density_g_per_cm3": {"mean": 6.706, "standard_error": 0.07, "cells": 6}, "youngs_modulus_gpa": {"mean": 120.242, "standard_error": 5.047, "cells": 6}, "refractive_index": {"mean": 2.161, "standard_error": 0.017, "cells": 4}, "static_dielectric_constant": {"mean": 15.346, "standard_error": 0.497, "cells": 4}, "mean_coordination": {"mean": 5.78, "standard_error": 0.053, "cells": 6}, "mean_bond_length_angstrom": {"mean": 2.118, "standard_error": 0.004, "cells": 6}, "formation_energy_ev_per_atom": {"mean": -1.779, "standard_error": 0.008, "cells": 6}, "reuss_lower_bound_on_youngs_modulus_gpa": 111.086, "neighbours": {"In": {"O": {"number": 5.762, "median_distance_angstrom": 2.163}}, "O": {"In": {"number": 1.875, "median_distance_angstrom": 2.163}, "Sn": {"number": 1.485, "median_distance_angstrom": 2.06}}, "Sn": {"O": {"number": 5.802, "median_distance_angstrom": 2.06}}}, "notes_on_the_results": {"remarks": ["1 of the 6 melts showed Bragg peaks at first, and ended amorphous only when cooled again, faster.", "HSE06's highest filled and lowest empty levels at Γ, which may be a defect's, lie 2.28, 2.00, 2.14, 2.15 eV apart in the cells. It puts the six levels on each side of the gap 1.09 eV further apart, on average, than r²SCAN does.", "No Tauc gap is given, since the fitted line ends below the cells' lowest transitions.", "The cells' own indices are 2.110, 2.189, 2.174, 2.169, and those cells' mean density is 6.723 g/cm³."]}, "run_times": ["melt and quench on the learned potential PET-MAD-S 1.6, 3 runs (98 atoms): 7,139 to 14,833 s each on 4 vCPUs (Intel Xeon).", "r²SCAN response to a field in our DFT code, 4 runs (98 to 103 atoms): 30 to 37 s each on one H100."]}